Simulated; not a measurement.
{"formula": "Ti2VO4", "space_group": "Fdd2", "property": "band gap", "method": {"name": "HSE06, without phonons or spin–orbit coupling", "program": "dft", "known_error": "In our tests on seven magnetic oxides of Ti or V, HSE06's gap was 0.9 to 2.2 eV wider than the measured one."}, "notes": ["The least direct gap is taken within one spin.", "HSE06's band edges were sought on its k-mesh, at points where the ground state's bands lie at or near their edges, and where its own levels pointed to a narrower gap. So a place that symmetry doesn't fix is usually taken from those bands, and is only rough.", "HSE06 can hold up moments and open a false gap in a compound that is really a metal, as many with one d electron or a mixed valence are.", "Coordinates of k are in the reciprocal axes of the conventional cell.", "The remaining notes are on the crystal's structure and ground state.", "r²SCAN+U can choose the wrong magnetic order, or give one to a crystal that really has none."], "caution": "The crystal's structure or ground state is in some doubt; see the notes after the results.", "structure": {"cell": {"a": 9.823, "b": 9.999, "c": 6.056}, "sites": [["Ti", "16b", 0.027, 0.2547, 0], ["V", "8a", 0, 0, 0.2346], ["O", "16b", 0.1025, 0.3315, 0.2665], ["O", "16b", 0.1226, 0.3312, 0.7272]], "relaxed_in": "r²SCAN+U (U = 1.4 eV on Ti and 1 eV on V)", "starting_structure": "a calculated one from the Alexandria database"}, "values": {"band_gap_eV": 1.46, "gap_type": "between opposite spins", "valence_top_at": "near k = (0, 0, 0.8)", "conduction_bottom_at": "Γ", "least_direct_gap_eV": 1.58, "least_direct_gap_at": "near k = (0, 0.5, 0)", "sizes_of_the_largest_moments_within_atomic_spheres_μB": {"V": 2.02, "Ti": 0.6}}, "ground_state": {"method": "r²SCAN+U", "program": "dft", "energy_above_hull_meV_per_atom": 49, "band_gap_eV": 0.62, "magnetic_order": "ferrimagnetic"}, "notes_on_the_results": {"notes": ["The valence top is in the majority spin, and the conduction bottom in the other.", "The remaining notes are on the crystal's structure and ground state.", "The lowest calculated mixture of competing phases rests on the fitted energy of V, with which that metal's compounds are usually off by 0.1 eV for each of its atoms, and seldom by over 0.3. Alloys and other metal-rich compounds of V are left out in r²SCAN+U, and one of them might lower the mixture."]}, "run_times": {"this_property": ["HSE06 single point with band energies (14 atoms, 45 k-points, bands at 5 k-points, spin-polarised): 65 s on 16 vCPUs (AMD EPYC)."]}}